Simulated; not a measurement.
{"formula": "KMoO(PO4)Cl", "space_group": "P4/nmm", "property": "infrared spectrum", "method": {"name": "r²SCAN+U (U = 2.7 eV on Mo), from the harmonic vibrations at Γ and the Born charges, with those charges from Berry phases, and with the electronic permittivity in HSE06", "program": "dft", "known_error": "In our tests of r²SCAN on 200 measured infrared and Raman lines of 41 crystals, half of the frequencies were within 1.6% and nine in ten within 7%, soft ones worst, but no intensity was compared with a measurement; none of those tests was on a magnet."}, "notes": ["In our tests HSE06's electronic permittivity was 5% below the measured one in MnO, and 7 to 25% below PBEsol+U's in four oxides.", "By symmetry, the optical modes are 5A1g + 4B1g + B2g + 8Eg, seen in Raman spectra alone; 6A2u + 7Eu, seen in infrared spectra alone; and A1u + A2g + B1u + 2B2u, seen in neither.", "Only a few kinds of bond are examined in naming a mode's motion, so it may also stretch others.", "The magnetic order has less symmetry than the atoms, and the modes are averaged over its domains, so any splitting that it causes is left out.", "The lines are at their harmonic, transverse frequencies, and a negative one is imaginary. Stability away from Γ wasn't calculated. Intensities are areas, averaged over directions and for a mole of the formula as it's written. A relative one has the largest as 100, and is null where symmetry forbids the line. Brackets give the direction of the field that is absorbed. Only the main shares of the kinetic energy are given.", "The remaining notes are on the crystal's structure and ground state.", "The gap in r²SCAN+U may be too narrow, but a U on Mo or W can also open a gap in a crystal that is really a metal.", "r²SCAN+U can choose the wrong magnetic order, or give one to a crystal that really has none.", "A U can give moments to a compound with one d electron that really has none, as it does the metal SrVO₃, and VO₂, whose ions really pair."], "caution": "Some of these results are doubtful; see the notes after them.", "structure": {"origin_choice": 2, "cell": {"a": 6.464, "c": 7.342}, "sites": [["K", "2a", 0.75, 0.25, 0], ["Mo", "2c", 0.25, 0.25, 0.4073], ["P", "2b", 0.75, 0.25, 0.5], ["O", "2c", 0.25, 0.25, 0.6332], ["O", "8i", 0.25, 0.5625, 0.3716], ["Cl", "2c", 0.25, 0.25, 0.0518]], "relaxed_in": "r²SCAN+U (U = 2.7 eV on Mo)", "starting_structure": "a calculated one from the Materials Project"}, "values": {"infrared_active_lines": 13, "strongest_line_cm-1": 991, "its_intensity_km_per_mol": 4239, "total_intensity_km_per_mol": 7285, "highest_polar_longitudinal_frequency_cm-1": 1178, "lines": [{"frequency_cm-1": -29, "symmetry": "A2g", "relative_intensity": null, "raman_active": false, "kinetic_energy": "O 100%"}, {"frequency_cm-1": 60, "symmetry": "Eg", "relative_intensity": null, "raman_active": true, "kinetic_energy": "O 71%, Mo 27%"}, {"frequency_cm-1": 70, "symmetry": "Eu (⊥ c)", "relative_intensity": 1, "raman_active": false, "kinetic_energy": "K 63%, O 17%"}, {"frequency_cm-1": 77, "symmetry": "B1g", "relative_intensity": null, "raman_active": true, "kinetic_energy": "K 95%"}, {"frequency_cm-1": 86, "symmetry": "Eg", "relative_intensity": null, "raman_active": true, "kinetic_energy": "K 67%, Cl 28%"}, {"frequency_cm-1": 96, "symmetry": "A2u (∥ c)", "relative_intensity": 1, "raman_active": false, "kinetic_energy": "K 86%"}, {"frequency_cm-1": 98, "symmetry": "Eu (⊥ c)", "relative_intensity": 3, "raman_active": false, "kinetic_energy": "O 86%"}, {"frequency_cm-1": 126, "symmetry": "Eg", "relative_intensity": null, "raman_active": true, "kinetic_energy": "Cl 61%, K 30%"}, {"frequency_cm-1": 130, "symmetry": "A1g", "relative_intensity": null, "raman_active": true, "kinetic_energy": "Mo 63%, Cl 24%"}, {"frequency_cm-1": 134, "symmetry": "Eu (⊥ c)", "relative_intensity": 3, "raman_active": false, "kinetic_energy": "Cl 76%, K 20%"}, {"frequency_cm-1": 159, "symmetry": "B1g", "relative_intensity": null, "raman_active": true, "kinetic_energy": "O 63%, P 32%"}, {"frequency_cm-1": 183, "symmetry": "Eg", "relative_intensity": null, "raman_active": true, "kinetic_energy": "O 54%, Mo 41%"}, {"frequency_cm-1": 205, "symmetry": "Eg", "relative_intensity": null, "raman_active": true, "kinetic_energy": "O 63%, P 22%"}, {"frequency_cm-1": 213, "symmetry": "B1u", "relative_intensity": null, "raman_active": false, "kinetic_energy": "O 100%"}, {"frequency_cm-1": 224, "symmetry": "A2u (∥ c)", "relative_intensity": 0, "raman_active": false, "kinetic_energy": "O 38%, Cl 30%, P 21%"}, {"frequency_cm-1": 229, "symmetry": "A2u (∥ c)", "relative_intensity": 4, "raman_active": false, "kinetic_energy": "Cl 55%, Mo 35%"}, {"frequency_cm-1": 239, "symmetry": "A1g", "relative_intensity": null, "raman_active": true, "kinetic_energy": "Cl 76%, Mo 21%"}, {"frequency_cm-1": 253, "symmetry": "Eu (⊥ c)", "relative_intensity": 9, "raman_active": false, "kinetic_energy": "O 72%, Mo 26%"}, {"frequency_cm-1": 328, "symmetry": "A1u", "relative_intensity": null, "raman_active": false, "kinetic_energy": "O 100%"}, {"frequency_cm-1": 389, "symmetry": "B2g", "relative_intensity": null, "raman_active": true, "kinetic_energy": "O 100%"}, {"frequency_cm-1": 396, "symmetry": "Eg", "relative_intensity": null, "raman_active": true, "kinetic_energy": "O 83%, Mo 16%"}, {"frequency_cm-1": 397, "symmetry": "Eu (⊥ c)", "relative_intensity": 31, "raman_active": false, "kinetic_energy": "O 81%, Mo 18%"}, {"frequency_cm-1": 493, "symmetry": "B2u", "relative_intensity": null, "raman_active": false, "kinetic_energy": "O 100%"}, {"frequency_cm-1": 515, "symmetry": "A1g", "relative_intensity": null, "raman_active": true, "kinetic_energy": "O 98%"}, {"frequency_cm-1": 522, "symmetry": "Eu (⊥ c)", "relative_intensity": 0, "raman_active": false, "kinetic_energy": "O 55%, P 38%"}, {"frequency_cm-1": 539, "symmetry": "Eg", "relative_intensity": null, "raman_active": true, "kinetic_energy": "O 61%, P 31%"}, {"frequency_cm-1": 663, "symmetry": "B1g", "relative_intensity": null, "raman_active": true, "kinetic_energy": "O 71%, P 29%"}, {"frequency_cm-1": 678, "symmetry": "A2u (∥ c)", "relative_intensity": 3, "raman_active": false, "kinetic_energy": "O 70%, P 29%"}, {"frequency_cm-1": 991, "symmetry": "Eu (⊥ c)", "relative_intensity": 100, "raman_active": false, "kinetic_energy": "O 59%, P 41%", "motion": "stretches P–O"}, {"frequency_cm-1": 995, "symmetry": "Eg", "relative_intensity": null, "raman_active": true, "kinetic_energy": "O 58%, P 42%", "motion": "stretches P–O"}, {"frequency_cm-1": 1012, "symmetry": "A1g", "relative_intensity": null, "raman_active": true, "kinetic_energy": "O 91%"}, {"frequency_cm-1": 1017, "symmetry": "A2u (∥ c)", "relative_intensity": 4, "raman_active": false, "kinetic_energy": "O 85%"}, {"frequency_cm-1": 1019, "symmetry": "B2u", "relative_intensity": null, "raman_active": false, "kinetic_energy": "O 100%", "motion": "stretches P–O"}, {"frequency_cm-1": 1042, "symmetry": "A1g", "relative_intensity": null, "raman_active": true, "kinetic_energy": "O 96%"}, {"frequency_cm-1": 1045, "symmetry": "B1g", "relative_intensity": null, "raman_active": true, "kinetic_energy": "O 63%, P 37%", "motion": "stretches P–O"}, {"frequency_cm-1": 1147, "symmetry": "A2u (∥ c)", "relative_intensity": 12, "raman_active": false, "kinetic_energy": "O 66%, P 34%", "motion": "stretches P–O"}]}, "ground_state": {"method": "r²SCAN+U", "program": "dft", "energy_above_hull_meV_per_atom": 0, "magnetic_order": "antiferromagnetic"}, "notes_on_the_results": {"notes": ["The Born charges, as means over directions and each element's atoms, are 1.22 for K, 4.86 for Mo, 4.13 for P, −1.81 for O and −1.18 for Cl. A line's dipole needn't follow from the mean Born charges, since their principal values run from 2.51 to 4.94 for P, from −3.95 to −0.67 for O and from −1.76 to −0.88 for Cl.", "The lowest vibration at Γ, at 29i cm⁻¹, is too near zero to tell whether the crystal would distort."]}, "run_times": {"this_property": ["r²SCAN+U finite-difference Γ-point phonons with their ground state (36 atoms, 3×3×3 k-mesh, spin-polarised): 7.4 min on 16 vCPUs (AMD EPYC).", "r²SCAN+U single point with Berry-phase polarisation, 20 runs (36 atoms, 4×4×4 k-mesh, spin-polarised): 25 to 91 s each on 16 vCPUs, summing to 22 min.", "HSE06 single point (36 atoms, 2×2×2 k-mesh, spin-polarised): 5.2 min on 16 vCPUs (Intel Xeon).", "HSE06 DFPT permittivity and Born charges with their ground state (36 atoms, 2×2×2 k-mesh, further k-points of its own for the field's response, spin-polarised): 7.2 min on 32 vCPUs (AMD EPYC).", "Together these used 13 vCPU-hours."]}}